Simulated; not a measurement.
{"formula": "LaMn2PN", "space_group": "Cmcm", "property": "plasma frequency and Fermi velocity", "method": {"name": "r²SCAN", "program": "The DFT code and BoltzTraP2 26.3.1", "known_error": "In our tests on 28 metals, its plasma frequencies missed the measured ones by 13% in the median and were mostly too high, most of all in the magnets Fe and FeSn, at 1.7 and 2.6 times the measured."}, "notes": ["BoltzTraP2 interpolated the bands from 312 irreducible k-points. The sums over the Fermi surface are at 300 K, without spin–orbit coupling. The plasma frequency is Drude's, unscreened. All electrons are taken to have one mean free path λ, which isn't calculated. Correlations that make electrons heavier are left out.", "These are the figures of the magnetic order that is given, and can change much with that order.", "The remaining notes are on the crystal's structure and ground state.", "r²SCAN can give a metal moments that are too large, or that the real one lacks, and can choose the wrong order.", "r²SCAN's large moments on Mn made several metals' volumes over 5% too large in our tests."], "values": {"plasma_frequency_eV": 1.97, "rms_fermi_velocity_1e5_m_per_s": 2.27, "resistivity_times_mean_free_path_1e-16_ohm_m2": 30.6, "lowest_plasma_frequency_eV": 1.14, "highest_plasma_frequency_eV": 2.4, "resistivity_times_mean_free_path_along_best_axis_1e-16_ohm_m2": 21.7, "resistivity_times_mean_free_path_along_worst_axis_1e-16_ohm_m2": 84.9}, "structure": {"cell": {"a": 3.76, "b": 11.422, "c": 7.245}, "sites": [["La", "4c", 0, 0.4588, 0.25], ["Mn", "8f", 0, 0.1654, 0.0571], ["P", "4c", 0, 0.7361, 0.25], ["N", "4a", 0, 0, 0]], "relaxed_in": "r²SCAN", "starting_structure": "a calculated one from the Alexandria database"}, "ground_state": {"method": "r²SCAN", "program": "dft", "energy_above_hull_meV_per_atom": 0, "magnetic_order": "antiferromagnetic"}, "notes_on_the_results": {"notes": ["The plasma frequency is 2.40 eV along a, 2.14 along c and 1.14 along b, with a root mean square of 1.97. On their own k-mesh, these sums have 0.45 states per eV and atom at the Fermi level.", "The resistivity times λ is 21.7 × 10⁻¹⁶ Ω m² along a, 25.0 along c and 84.9 along b, with a harmonic mean of 30.6."]}, "run_times": {"this_property": ["r²SCAN single point with band energies, 5 runs (20 atoms, 400 k-points, spin-polarised): from 37 s (bands at 54 k-points) to 90 s (bands at 320 k-points) on 16 vCPUs (AMD EPYC), summing to 5.4 min.", "BoltzTraP2, band interpolation and Boltzmann transport, 3 runs (20 atoms, 8 bands): from 3 s (54 irreducible k-points) to 3 s (312 irreducible k-points) on 4 vCPUs (AMD EPYC), summing to 9 s.", "Together these used 87 vCPU-minutes."]}}